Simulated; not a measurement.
{"formula": "BaMgPd", "space_group": "Cmcm", "property": "relaxed structure and formation energy", "method": {"name": "r²SCAN+rVV10", "program": "dft", "known_error": "On layered crystals in our tests, it missed measured formation enthalpies by 0.08 eV per atom and volumes by 1.9% on average. Its competing phases and elements may have used any of our builds. Put on one zero, their energies agreed within 0.13 meV per atom in nine of ten, but about one magnetic run in fifty ended in another state."}, "notes": ["A learned potential took the relaxation's first steps, and DFT finished it. No distortion of lower symmetry was looked for, except any that an order of spins or orbitals brings, so the crystal may be unstable against one.", "The hull is built from a list of measured and predicted phases of these elements, in the same method. Most of those were relaxed by a learned potential and then loosely by DFT, which in a few left the potential's cell as it was.", "In our tests the cohesive energies of 22 transition metals missed by 0.4 eV per atom on average, and a compound carries its elements' errors in proportion.", "The states at the Fermi level are averaged over about 0.1 eV."], "caution": "Some of these results are doubtful; see the notes after them.", "structure": {"cell": {"a": 4.244, "b": 20.037, "c": 4.336}, "sites": [["Ba", "4c", 0, 0.0984, 0.25], ["Mg", "4c", 0, 0.7498, 0.25], ["Pd", "4c", 0, 0.3325, 0.25]], "relaxed_in": "r²SCAN+rVV10", "before_relaxation": {"source": "a calculated one from the Alexandria database", "space_group": "Cmcm", "cell": {"a": 4.312, "b": 20.583, "c": 4.411}, "sites": [["Ba", "4c", 0, 0.1018, 0.25], ["Mg", "4c", 0, 0.7493, 0.25], ["Pd", "4c", 0, 0.3299, 0.25]]}}, "values": {"formation_energy_eV_per_atom": -0.426, "energy_above_hull_meV_per_atom": 51, "cohesive_energy_eV_per_atom": 3.26, "band_gap_eV": 0.0, "states_at_fermi_level_per_eV_per_atom": 0.59, "unenhanced_sommerfeld_coefficient_mJ_per_K2_per_mol_of_atoms": 1.39, "density_g_per_cm3": 4.83, "volume_Å3_per_atom": 30.72, "magnetic_order": "none", "dimensions_of_bonding": 2, "is_polar": false, "nearest_neighbours_Å": {"Mg–Pd": 2.69, "Ba–Pd": 3.33}, "neighbours": {"Ba": "4 Pd at 3.33 Å, 4 Mg (2 at 3.70 and 2 at 3.73 Å) and 4 Ba (2 at 4.24 and 2 at 4.34 Å)", "Mg": "4 Pd (2 at 2.69 and 2 at 2.72 Å), 4 Mg at 3.03 Å and 4 Ba (2 at 3.70 and 2 at 3.73 Å)", "Pd": "4 Mg (2 at 2.69 and 2 at 2.72 Å) and 4 Ba at 3.33 Å"}, "lowest_mixture_of_other_formulas": [{"formula": "MgPd", "space_group": "Pm-3m", "share_of_atoms": 0.359, "formation_energy_eV_per_atom": -0.696, "structure_is_from": "the Materials Project"}, {"formula": "Ba10Pd3", "space_group": "C2", "share_of_atoms": 0.333, "formation_energy_eV_per_atom": -0.3, "structure_is_from": "our own calculations"}, {"formula": "BaMg2Pd", "space_group": "Cmcm", "share_of_atoms": 0.308, "formation_energy_eV_per_atom": -0.413, "structure_is_by_analogy": true}], "energy_above_that_mixture_meV_per_atom": 51}, "notes_on_the_results": {"notes": ["The strongest bonds, judged by their lengths, form layers, and the shortest contact between those is Ba–Ba at 4.50 Å.", "The formation energy is relative to bcc Ba, hcp Mg and fcc Pd (ferromagnetic in r²SCAN+rVV10, unlike the real metal; the moments lower that metal by about 10 meV per Pd atom).", "Another structure of this formula, one from OQMD in space group P4/nmm, lies 48 meV per atom below the crystal. That structure has a formation energy of −0.474 eV per atom and 28.0 Å³ per atom, and is listed with 6 atoms in its primitive cell. On its own mesh of k-points, that structure's gap is zero in r²SCAN+rVV10.", "No lower state came from starting with parallel spins.", "The Ba–Ba contact of 4.50 Å isn't counted as a bond, but is at most 5% longer than the bonds in Ba metal, so the crystal's bonding may well be three-dimensional after all."]}, "run_times": {"relaxation_and_ground_state": ["The learned potential PET-MAD, first guess at the structure, which DFT may not use (6 atoms): 12 s on 4 vCPUs (Intel Xeon).", "r²SCAN+rVV10 single point, 5 runs (6 atoms): from 6 s (216 k-points, light settings) to 13 s (216 k-points, spin-polarised, light settings) on 4 vCPUs (AMD EPYC), summing to 52 s.", "r²SCAN+rVV10 relaxation (6 atoms, 243 k-points, 8 steps): 9 s on 16 vCPUs (AMD EPYC).", "r²SCAN+rVV10 single point with band energies (6 atoms, 270 k-points, bands at 236 k-points): 6 s on 16 vCPUs (AMD EPYC).", "Together these used 8.3 vCPU-minutes."]}}